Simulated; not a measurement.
{"material": "amorphous SiO₂/largely crystalline HfO₂ with an oxide layer of 75% Ac and 25% Lu", "family": "dipole layers between amorphous silica and largely crystalline hafnia", "design": {"dopant": "Ac", "codopant": "Lu", "share": 25}, "added_cations_1e14_per_cm2": {"Ac": 5.44, "Lu": 1.81}, "method": "Learned potentials made this structure. NEP89 quenched the two films, and PET-MAD relaxed them, and then, with every mass set to 25 u, melted the middle of the stack at 5000 K, held it at 3200 K for 4.5 ps, cooled it to 1400 K in 9 ps and then to 100 K, and relaxed it. r²SCAN at 500 eV (PAW, Γ point, dipole correction) then relaxed it for up to 12 steps, towards 0.12 eV/Å. Atoms tagged 0 stayed where the potentials put them, and those tagged 2 moved as one body. The undoped stacks' and crystalline oxides' values were calculated beforehand in the DFT code, with the same PAW files. A threshold shift is the vacuum step of a blank, which is the same stack with a layer of HfO₂, less this stack's.", "check_against_measurements": "This method missed its check: for six elements, differences between mean shifts were 0.32 V off, where 0.25 was allowed and predicting no change gives 0.44. That supports a large change's direction, and not its size. The other quantities are unchecked. No measured shift was compared for Ac. No measured shift was compared for Lu.", "limits": "There is no silicon channel, gate metal or fixed charge, and the layer was put at the interface by hand. The potentials have no explicit long-range electrostatics. PET-MAD's energies favour large dipoles more than r²SCAN's do, so it probably exaggerates differences between layers. The slab's free faces can set its gap. The melt's height is fixed by an assumed volume for each oxide, which the added thickness mostly repeats.", "note": "This is one small glass. Its step scatters from glass to glass by 0.6 to 1.2 V, depending on the layer, so only the mean of many is a prediction. A state's shares are as the DFT code divides it among the atoms, and another division would give other shares.", "zero_of_the_shifts": "The blank only adds HfO₂ to HfO₂, which should shift nothing, yet its vacuum step lies 0.26 ± 0.05 V from that of the stack with no layer, for an unknown cause. So the zero of these shifts is unsure by about that much, and those from the blank were mostly more negative than the measured ones.", "threshold_shift_of_all_cells_V": {"mean": -0.499, "standard_error": 0.071, "cells": 128, "mean_from_the_stack_with_no_layer": -0.234}, "r2SCAN": {"vacuum_step_hafnia_less_silica_eV": -1.694, "slab_gap_eV": 2.724, "highest_filled_state_shares": {"O": 0.87, "Si": 0.01, "Hf": 0.0, "Lu": 0.0, "Ac": 0.12}, "lowest_empty_state_shares": {"O": 0.44, "Si": 0.0, "Hf": 0.56, "Lu": 0.0, "Ac": 0.0}, "threshold_shift_V": 0.049, "largest_force_left_eV_per_angstrom": 0.296, "dopants": {"Ac": {"effective_coordination_number": 6.57, "oxygen_bond_angstrom": 2.617, "share_of_its_oxygens_on_Si": 0.55, "share_of_its_oxygens_on_Hf": 0.41}, "Lu": {"effective_coordination_number": 5.88, "oxygen_bond_angstrom": 2.239, "share_of_its_oxygens_on_Si": 0.57, "share_of_its_oxygens_on_Hf": 0.5}}, "Si_O_Si_bridges": 40, "oxygens_on_one_Si": 15, "O_O_bonds": 0}, "structure_from_the_learned_potentials": {"cell_angstrom": [10.5, 10.5, 29.0], "elements": "O Si Si O O Si Si O O Si O O Si O O O O O Si O O O O O O O O O Si O O Si O O O Si Si O O O Si O O O Si O O Si O O Si Si Si O Si O O O O Si O O Si Si Si O Si Si O O O O O O Hf O Hf Hf O O O O Hf Hf O Hf O O O O O O Hf Hf O O Hf Hf O O Hf O O Hf Hf O O O O Hf Hf O O Hf O O Hf O O O O O Hf O O Hf O Hf O Hf O O O O Hf O O O Hf O O O O Hf O O O Lu O O O Ac O Lu O O Ac Ac Ac O O O Ac Ac", "tags": "01110100000101101000111101010101000000001111011110100011100101011101100111221122212122111222121122112212222111121121112212121211122222121122112111111111111111111111", "positions_angstrom": [[0.079, 10.281, 7.419], [5.968, 2.219, 13.593], [7.871, 5.204, 10.543], [0.988, 3.795, 9.607], [1.404, 2.57, 7.215], [6.719, 2.954, 8.904], [5.028, 10.358, 6.783], [2.867, 2.865, 5.105], [10.083, 4.404, 7.439], [9.795, 4.608, 5.827], [2.537, 8.238, 8.187], [5.294, 2.684, 12.151], [1.362, 2.436, 5.594], [8.081, 8.433, 11.434], [4.152, 1.299, 10.145], [9.0, 10.304, 5.26], [8.546, 6.46, 9.74], [5.268, 10.115, 8.362], [1.043, 3.939, 8.015], [8.203, 4.44, 5.476], [8.689, 9.092, 8.914], [6.286, 5.655, 10.915], [1.239, 1.711, 11.239], [9.853, 0.82, 9.767], [4.459, 1.349, 6.48], [0.124, 9.943, 12.008], [0.972, 0.906, 5.203], [6.352, 7.711, 9.398], [0.024, 10.211, 5.782], [5.641, 9.925, 11.062], [4.045, 9.175, 6.25], [4.485, 2.765, 10.752], [6.815, 3.069, 7.259], [0.403, 8.743, 5.26], [2.076, 5.134, 7.62], [9.358, 0.05, 8.471], [3.682, 5.298, 7.842], [0.218, 3.483, 5.067], [10.279, 6.094, 5.378], [7.656, 1.917, 5.14], [5.286, 6.71, 10.14], [9.223, 2.178, 15.135], [4.746, 2.285, 14.705], [3.109, 3.532, 11.156], [0.621, 7.326, 6.0], [4.143, 5.81, 9.346], [1.101, 3.107, 15.292], [5.456, 0.381, 9.779], [5.996, 8.48, 13.336], [2.228, 7.192, 5.79], [0.182, 1.887, 15.795], [4.264, 2.882, 5.951], [7.805, 0.562, 6.005], [8.265, 0.832, 7.55], [10.333, 0.881, 11.343], [5.316, 3.498, 9.567], [7.855, 3.899, 9.555], [6.435, 10.212, 6.001], [4.238, 3.925, 7.208], [4.941, 8.918, 12.189], [4.31, 6.599, 7.089], [0.937, 7.666, 10.305], [3.308, 7.849, 6.799], [1.479, 3.299, 11.072], [1.152, 7.771, 8.798], [6.474, 0.709, 13.693], [7.058, 3.302, 5.688], [7.941, 7.996, 9.908], [4.485, 7.58, 11.266], [5.545, 3.432, 5.072], [0.199, 7.421, 7.585], [9.239, 1.606, 12.26], [9.454, 7.412, 20.304], [1.382, 0.443, 19.342], [4.175, 3.796, 22.407], [0.294, 3.798, 23.882], [0.077, 9.068, 19.774], [1.307, 4.923, 20.046], [5.591, 5.55, 21.925], [3.061, 5.545, 22.119], [2.735, 0.294, 23.93], [2.887, 5.661, 19.135], [6.839, 2.045, 23.508], [6.713, 6.979, 17.175], [8.312, 5.546, 22.12], [6.84, 9.044, 23.508], [8.187, 2.031, 18.805], [1.684, 3.029, 19.532], [7.05, 3.366, 13.963], [7.984, 7.294, 23.932], [5.544, 3.798, 23.88], [5.588, 2.048, 21.922], [5.043, 5.636, 19.616], [1.59, 9.043, 23.509], [4.145, 5.66, 13.784], [9.642, 3.85, 20.294], [1.59, 5.544, 23.51], [4.177, 7.296, 22.409], [8.478, 5.923, 17.492], [6.329, 5.404, 16.008], [1.59, 2.045, 23.508], [0.294, 0.298, 23.881], [4.123, 0.114, 20.189], [9.427, 3.796, 22.408], [9.426, 7.297, 22.408], [0.293, 7.3, 23.884], [0.339, 2.049, 21.924], [4.415, 7.436, 20.345], [6.792, 0.174, 19.924], [9.72, 6.718, 15.694], [8.65, 5.675, 19.474], [3.062, 9.044, 22.12], [0.735, 0.404, 15.422], [2.63, 7.08, 17.54], [7.985, 0.294, 23.93], [3.104, 1.032, 17.318], [5.47, 9.138, 19.81], [4.729, 6.559, 17.747], [2.735, 7.292, 23.932], [3.061, 2.047, 22.119], [6.838, 6.876, 19.322], [8.312, 9.046, 22.12], [10.338, 1.964, 19.478], [2.736, 3.795, 23.933], [5.196, 2.043, 18.471], [9.426, 0.296, 22.407], [1.574, 8.3, 18.716], [3.238, 1.671, 19.153], [7.097, 0.819, 16.563], [4.175, 0.296, 22.407], [5.543, 0.3, 23.88], [0.341, 5.55, 21.925], [8.312, 2.047, 22.118], [5.543, 7.299, 23.883], [7.872, 0.052, 18.178], [0.34, 9.049, 21.924], [6.894, 4.339, 19.432], [4.44, 3.697, 20.3], [6.84, 5.544, 23.509], [5.59, 9.049, 21.925], [9.602, 9.477, 18.024], [0.117, 5.638, 18.8], [7.986, 3.794, 23.932], [6.391, 2.402, 19.921], [10.173, 7.88, 14.138], [0.877, 4.053, 12.351], [8.441, 4.904, 11.991], [9.385, 3.519, 13.341], [10.487, 1.867, 17.457], [6.226, 9.102, 17.88], [3.573, 9.432, 12.866], [8.342, 9.643, 13.45], [9.513, 0.278, 20.306], [1.505, 10.126, 17.225], [3.154, 8.792, 16.594], [7.834, 7.797, 15.656], [6.422, 5.973, 13.673], [7.597, 3.374, 16.476], [2.94, 3.831, 14.061], [6.706, 1.425, 9.527], [1.19, 6.566, 16.279], [9.131, 5.096, 14.862], [1.52, 8.22, 12.674], [4.912, 0.026, 15.825]]}, "structure_after_r2SCAN": {"cell_angstrom": [10.5, 10.5, 29.0], "elements": "O Si Si O O Si Si O O Si O O Si O O O O O Si O O O O O O O O O Si O O Si O O O Si Si O O O Si O O O Si O O Si O O Si Si Si O Si O O O O Si O O Si Si Si O Si Si O O O O O O Hf O Hf Hf O O O O Hf Hf O Hf O O O O O O Hf Hf O O Hf Hf O O Hf O O Hf Hf O O O O Hf Hf O O Hf O O Hf O O O O O Hf O O Hf O Hf O Hf O O O O Hf O O O Hf O O O O Hf O O O Lu O O O Ac O Lu O O Ac Ac Ac O O O Ac Ac", "tags": "01110100000101101000111101010101000000001111011110100011100101011101100111221122212122111222121122112212222111121121112212121211122222121122112111111111111111111111", "positions_angstrom": [[0.079, 10.281, 7.419], [5.932, 2.3, 13.299], [8.02, 5.217, 10.353], [0.784, 3.762, 9.57], [1.404, 2.57, 7.215], [6.801, 2.938, 8.887], [5.028, 10.358, 6.783], [2.867, 2.865, 5.105], [10.083, 4.404, 7.439], [9.795, 4.608, 5.827], [2.537, 8.238, 8.187], [4.951, 2.877, 12.105], [1.362, 2.436, 5.594], [8.0, 8.27, 11.411], [4.198, 1.315, 10.075], [9.0, 10.304, 5.26], [8.609, 6.488, 9.525], [5.268, 10.115, 8.362], [1.043, 3.939, 8.015], [8.203, 4.44, 5.476], [8.677, 9.124, 8.92], [6.406, 5.613, 10.701], [1.376, 1.716, 11.188], [9.979, 0.785, 9.728], [4.459, 1.349, 6.48], [0.373, 9.774, 11.847], [0.972, 0.906, 5.203], [6.382, 7.701, 9.243], [0.024, 10.211, 5.782], [5.723, 9.891, 10.944], [4.045, 9.175, 6.25], [4.423, 2.834, 10.579], [6.815, 3.069, 7.259], [0.403, 8.743, 5.26], [2.076, 5.134, 7.62], [9.358, 0.05, 8.471], [3.682, 5.298, 7.842], [0.218, 3.483, 5.067], [10.279, 6.094, 5.378], [7.656, 1.917, 5.14], [5.37, 6.705, 10.033], [8.985, 2.099, 14.839], [4.972, 2.416, 14.657], [3.061, 3.668, 10.663], [0.621, 7.326, 6.0], [4.164, 5.831, 9.329], [0.933, 2.757, 14.673], [5.508, 0.408, 9.743], [6.028, 8.598, 13.368], [2.228, 7.192, 5.79], [-0.042, 1.668, 15.316], [4.264, 2.882, 5.951], [7.805, 0.562, 6.005], [8.265, 0.832, 7.55], [10.559, 0.737, 11.275], [5.405, 3.512, 9.493], [7.989, 3.859, 9.451], [6.435, 10.212, 6.001], [4.238, 3.925, 7.208], [5.066, 8.955, 12.106], [4.31, 6.599, 7.089], [1.096, 7.307, 10.298], [3.308, 7.849, 6.799], [1.498, 3.313, 10.954], [1.197, 7.631, 8.809], [6.373, 0.774, 13.217], [7.058, 3.302, 5.688], [7.947, 7.978, 9.846], [4.694, 7.54, 11.27], [5.545, 3.432, 5.072], [0.199, 7.421, 7.585], [9.427, 1.432, 12.191], [9.372, 7.124, 19.747], [1.261, 0.11, 18.808], [4.055, 3.506, 21.829], [0.173, 3.508, 23.303], [0.016, 8.789, 19.186], [1.212, 4.65, 19.42], [5.47, 5.261, 21.346], [2.94, 5.256, 21.541], [2.615, 0.004, 23.351], [2.793, 5.359, 18.533], [6.718, 1.755, 22.929], [6.667, 6.791, 16.695], [8.192, 5.256, 21.541], [6.719, 8.754, 22.929], [8.052, 1.731, 18.249], [1.565, 2.742, 18.961], [7.099, 3.406, 13.462], [7.864, 7.004, 23.353], [5.424, 3.509, 23.301], [5.468, 1.758, 21.344], [4.92, 5.362, 19.069], [1.47, 8.753, 22.931], [3.827, 6.036, 13.516], [9.506, 3.561, 19.733], [1.469, 5.254, 22.932], [4.056, 7.006, 21.83], [8.319, 5.641, 17.058], [6.149, 5.299, 15.515], [1.469, 1.755, 22.929], [0.173, 0.008, 23.302], [3.997, -0.179, 19.617], [9.306, 3.506, 21.829], [9.305, 7.007, 21.829], [0.173, 7.01, 23.305], [0.218, 1.759, 21.346], [4.249, 7.16, 19.799], [6.647, -0.101, 19.379], [9.798, 6.462, 15.502], [8.504, 5.376, 18.982], [2.942, 8.755, 21.541], [0.257, 0.121, 14.898], [2.645, 6.856, 16.892], [7.865, 0.004, 23.352], [2.892, 0.741, 16.72], [5.374, 8.833, 19.245], [4.64, 6.404, 17.255], [2.614, 7.002, 23.354], [2.941, 1.757, 21.54], [6.703, 6.636, 18.889], [8.191, 8.756, 21.541], [10.208, 1.682, 18.946], [2.615, 3.505, 23.355], [5.074, 1.734, 17.874], [9.305, 0.006, 21.828], [1.437, 7.99, 18.036], [3.077, 1.332, 18.533], [7.146, 0.367, 15.935], [4.054, 0.006, 21.828], [5.423, 0.01, 23.302], [0.22, 5.26, 21.347], [8.191, 1.757, 21.539], [5.422, 7.009, 23.304], [7.78, -0.26, 17.616], [0.22, 8.759, 21.345], [6.745, 4.055, 18.855], [4.326, 3.417, 19.742], [6.72, 5.254, 22.931], [5.47, 8.759, 21.346], [9.518, 9.152, 17.463], [-0.017, 5.349, 18.2], [7.865, 3.504, 23.354], [6.248, 2.074, 19.338], [10.409, 7.808, 14.204], [1.002, 4.117, 12.241], [8.636, 4.976, 11.781], [9.458, 3.46, 13.089], [10.46, 1.582, 16.972], [6.138, 8.824, 17.359], [3.71, 9.536, 12.768], [8.588, 9.722, 13.443], [9.388, -0.032, 19.738], [1.282, 9.841, 16.576], [2.863, 8.548, 15.806], [7.895, 7.546, 15.292], [6.461, 6.063, 13.266], [7.201, 3.14, 16.019], [2.889, 4.071, 14.087], [6.776, 1.426, 9.53], [1.42, 5.896, 15.695], [9.147, 5.012, 14.531], [1.834, 7.895, 12.708], [4.842, -0.192, 15.112]]}, "run_times": ["melt and quench of 2 cells with the learned potential PET-MAD, 64 runs (164 atoms): 3,224 to 7,169 s each on 4 vCPUs (AMD EPYC, Intel Xeon).", "r²SCAN relaxation, 128 runs (164 atoms): 343 to 2,541 s each on 16 vCPUs (AMD EPYC, Intel Xeon).", "HSE06 single point, 4 runs (164 atoms): 760 to 2,092 s each on 16 vCPUs (AMD EPYC, Intel Xeon)."]}